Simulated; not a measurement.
{"material": "amorphous Sc₀.₈Ta₀.₂O₁.₇ on Ge", "family": "amorphous insulators on silicon, germanium and other cubic channels", "design": {"channel": "Ge", "host": "Sc", "guest": "Ta", "share": 0.2, "nitrogen": 0}, "what": "one periodic stack of amorphous Sc₀.₈Ta₀.₂O₁.₇ and Ge(001), with two interfaces", "formula": "Sc37Ta9Ge88O94", "method": "A stack is periodic, with two abrupt interfaces on Ge(001), and has no native oxide, interlayer, hydrogen or fixed charge. The insulator has just enough extra anions to take the electrons of the faces' cut bonds. The insulator was melted and quenched between the faces by the learned potential PET-MAD, with every mass set to 25 u, under restraints that keep the channel whole, its back bonds free of anions, the anions apart and the film unpolarised. Then r²SCAN relaxed it for up to about eight steps at one k-point, with the channel's inner planes held, and lined up the two sides by the potentials at their atoms. The insulator's edges are medians over 6 cells of the glass alone, which PET-MAD quenched and r²SCAN relaxed. They are from PBE0 with 1/ε∞ of exact exchange, in one snapshot of PET-MAD's zero-point and 300 K vibrations. The channel's edges are HSE06's at r²SCAN's lattice, with the valence edge raised as spin–orbit coupling raises r²SCAN's. The code is our DFT code, but for the channel's lattice and spin–orbit shift and the glass's ε∞, which are VASP's.", "check_against_measurements": {"summary": "This method failed its check, against internal photoemission from one group on 12 channels and photoemission from seven groups on silicon. Between channels, a change in the insulator's conduction edge over the channel's valence edge was 0.68 eV off (root mean square), where 0.5 was allowed and predicting no change gives 0.70. A change of insulator was 0.69 eV off for electrons, against 0.64, and 0.87 for holes, against 0.92. Without silica, both were about twice as far off as predicting no change. Against internal photoemission, the conduction edges of insulators other than silica lay 0.5 eV too low on silicon, on average, and 0.5 eV too high on germanium. Barriers for holes were 0.7 eV too high on average, and Al₂O₃'s and HfO₂'s on silicon 0.9 to 2.3 eV too high. Nine of the alloy channels weren't compared, SiGe among them. The channel's gap, which the barrier for electrons subtracts, is unchecked, as are the density, the permittivity and the bonds.", "properties": {}}, "caveats": ["The potential feels no long-range field, and it sets where the ions near the interface end up, and so the interface's dipole. Melting eight pairs again in r²SCAN moved their mean barriers by up to 0.7 eV, and the standard errors leave that out.", "A stack has a gap if r²SCAN gives it over 0.3 eV at its one k-point. The others are averaged in, and the mean is unsound if they are the majority.", "By our own rule, a cell is partly crystallised if its cations' strongest Bragg peak is over half a perfect crystal's. Glassy ones have 0.15 to 0.4 of it, and some lie between.", "The hybrid's gaps of these glasses can miss those of real films by about 2 eV either way. Silica's is 9.9 eV against a measured 8.9 (Afanas'ev and Stesmans, 2000)."], "this_stack": {"electron_barrier_ev": 2.063, "hole_barrier_ev": 3.097, "r2scan_gap_at_one_k_point_ev": 0.689}, "mean_of_all_stacks": {"electron_barrier_ev": 2.511, "hole_barrier_ev": 2.648, "percent_with_a_gap": 90.0}, "partly_crystallised": false, "strongest_bragg_peak_of_the_cations": 0.218, "mean_atom_of_the_channel_faces": {"bonds_to_insulator_anions": 2.125, "bonds_to_insulator_cations": 0.062, "bonds_along_the_face": 0.0, "share_with_under_four_bonds": 0.0}, "largest_force_left_ev_angstrom": 0.059, "quench_ps": 13.8, "structure_from_learned_potential": {"lattice_angstrom": [[11.361, 0.0, 0.0], [0.0, 11.361, 0.0], [0.0, 0.0, 31.638]], "sites_fractional": [["Ge", 0.0263, 0.005, 0.4645], ["Ge", 0.2241, 0.2438, 0.4537], ["Ge", 0.9763, 0.4959, 0.454], ["Ge", 0.2367, 0.7152, 0.4477], ["Ge", 0.4945, 0.9991, 0.454], ["Ge", 0.7751, 0.2586, 0.4458], ["Ge", 0.5207, 0.5222, 0.4487], ["Ge", 0.7168, 0.7336, 0.4537], ["Ge", 0.1118, 0.3808, 0.4068], ["Ge", 0.371, 0.1295, 0.4093], ["Ge", 0.1264, 0.8742, 0.4088], ["Ge", 0.3793, 0.6197, 0.4016], ["Ge", 0.6276, 0.3733, 0.4059], ["Ge", 0.8889, 0.1094, 0.406], ["Ge", 0.6195, 0.8768, 0.4064], ["Ge", 0.8644, 0.6278, 0.4078], ["Ge", 0.9986, 0.2475, 0.3601], ["Ge", 0.2496, 0.0011, 0.3621], ["Ge", 0.9963, 0.7517, 0.3627], ["Ge", 0.2472, 0.4944, 0.3603], ["Ge", 0.4967, 0.2507, 0.3619], ["Ge", 0.7503, 0.9985, 0.3612], ["Ge", 0.5001, 0.7528, 0.3594], ["Ge", 0.7496, 0.5001, 0.3602], ["Ge", 0.125, 0.125, 0.3142], ["Ge", 0.375, 0.375, 0.3142], ["Ge", 0.125, 0.625, 0.3142], ["Ge", 0.375, 0.875, 0.3142], ["Ge", 0.625, 0.125, 0.3142], ["Ge", 0.875, 0.375, 0.3142], ["Ge", 0.625, 0.625, 0.3142], ["Ge", 0.875, 0.875, 0.3142], ["Ge", 0.0, 0.0, 0.2693], ["Ge", 0.25, 0.25, 0.2693], ["Ge", 0.0, 0.5, 0.2693], ["Ge", 0.25, 0.75, 0.2693], ["Ge", 0.5, 0.0, 0.2693], ["Ge", 0.75, 0.25, 0.2693], ["Ge", 0.5, 0.5, 0.2693], ["Ge", 0.75, 0.75, 0.2693], ["Ge", 0.125, 0.375, 0.2244], ["Ge", 0.375, 0.125, 0.2244], ["Ge", 0.125, 0.875, 0.2244], ["Ge", 0.375, 0.625, 0.2244], ["Ge", 0.625, 0.375, 0.2244], ["Ge", 0.875, 0.125, 0.2244], ["Ge", 0.625, 0.875, 0.2244], ["Ge", 0.875, 0.625, 0.2244], ["Ge", 0.0, 0.25, 0.1795], ["Ge", 0.25, 0.0, 0.1795], ["Ge", 0.0, 0.75, 0.1795], ["Ge", 0.25, 0.5, 0.1795], ["Ge", 0.5, 0.25, 0.1795], ["Ge", 0.75, 0.0, 0.1795], ["Ge", 0.5, 0.75, 0.1795], ["Ge", 0.75, 0.5, 0.1795], ["Ge", 0.125, 0.125, 0.1347], ["Ge", 0.375, 0.375, 0.1347], ["Ge", 0.125, 0.625, 0.1347], ["Ge", 0.375, 0.875, 0.1347], ["Ge", 0.625, 0.125, 0.1347], ["Ge", 0.875, 0.375, 0.1347], ["Ge", 0.625, 0.625, 0.1347], ["Ge", 0.875, 0.875, 0.1347], ["Ge", 0.0039, 0.9957, 0.0872], ["Ge", 0.2596, 0.2447, 0.0925], ["Ge", 0.0008, 0.4976, 0.0899], ["Ge", 0.2559, 0.7501, 0.088], ["Ge", 0.5069, 0.9915, 0.0884], ["Ge", 0.7543, 0.2504, 0.0873], ["Ge", 0.5007, 0.4976, 0.0867], ["Ge", 0.7493, 0.7543, 0.0899], ["Ge", 0.1434, 0.3755, 0.0504], ["Ge", 0.3842, 0.1237, 0.0481], ["Ge", 0.1384, 0.8765, 0.0415], ["Ge", 0.3809, 0.629, 0.0401], ["Ge", 0.6292, 0.3741, 0.0408], ["Ge", 0.8848, 0.1271, 0.0417], ["Ge", 0.6393, 0.8776, 0.0395], ["Ge", 0.8731, 0.6289, 0.0478], ["Ge", 0.0466, 0.2349, 0.0051], ["Ge", 0.2526, 0.0262, 0.9986], ["Ge", 0.0222, 0.7253, 0.0039], ["Ge", 0.2337, 0.5126, 0.9992], ["Ge", 0.5196, 0.2237, 0.9999], ["Ge", 0.7481, 0.0255, 0.9929], ["Ge", 0.5353, 0.7276, 0.9953], ["Ge", 0.7417, 0.522, 0.9994], ["Sc", 0.4491, 0.635, 0.6971], ["O", 0.6193, 0.5174, 0.7845], ["O", 0.0607, 0.5852, 0.8909], ["O", 0.5648, 0.317, 0.7401], ["O", 0.2516, 0.3061, 0.5068], ["Sc", 0.4766, 0.0017, 0.5459], ["O", 0.3812, 0.7082, 0.6462], ["O", 0.788, 0.7719, 0.7736], ["Sc", 0.629, 0.7005, 0.7777], ["O", 0.0351, 0.1003, 0.8913], ["Sc", 0.4364, 0.7288, 0.5405], ["O", 0.9775, 0.2436, 0.7384], ["Sc", 0.3573, 0.856, 0.9114], ["O", 0.1578, 0.6553, 0.6435], ["O", 0.7452, 0.1088, 0.7513], ["O", 0.259, 0.4632, 0.9475], ["O", 0.9564, 0.8607, 0.872], ["O", 0.4587, 0.9837, 0.8808], ["O", 0.2766, 0.7209, 0.5043], ["O", 0.5634, 0.0674, 0.4972], ["Sc", 0.0016, 0.8899, 0.5714], ["Ta", 0.2803, 0.5473, 0.8917], ["Sc", 0.0726, 0.0998, 0.635], ["Sc", 0.8846, 0.0191, 0.8888], ["O", 0.3285, 0.8419, 0.5731], ["O", 0.2733, 0.0309, 0.6451], ["O", 0.2031, 0.8267, 0.6989], ["O", 0.1256, 0.613, 0.4609], ["O", 0.5644, 0.8422, 0.5563], ["O", 0.0154, 0.0714, 0.5761], ["O", 0.2605, 0.6913, 0.921], ["O", 0.4437, 0.2505, 0.9539], ["O", 0.5268, 0.4732, 0.6889], ["O", 0.5099, 0.8295, 0.7918], ["O", 0.0785, 0.901, 0.6333], ["Sc", 0.7365, 0.862, 0.553], ["O", 0.8307, 0.4916, 0.9563], ["O", 0.3387, 0.6679, 0.7464], ["Sc", 0.2961, 0.2914, 0.8287], ["O", 0.9594, 0.3736, 0.8818], ["Ta", 0.8598, 0.1637, 0.5392], ["O", 0.1966, 0.8955, 0.89], ["O", 0.0054, 0.8474, 0.7576], ["O", 0.6853, 0.2793, 0.8118], ["O", 0.4029, 0.3278, 0.5805], ["O", 0.8193, 0.563, 0.7346], ["Sc", 0.8428, 0.7846, 0.8352], ["O", 0.4472, 0.7511, 0.8645], ["O", 0.2076, 0.4924, 0.5634], ["O", 0.8606, 0.8045, 0.592], ["O", 0.5642, 0.0598, 0.8128], ["Sc", 0.0845, 0.7651, 0.9019], ["O", 0.7816, 0.3571, 0.7121], ["O", 0.2993, 0.0706, 0.5497], ["O", 0.5942, 0.6426, 0.4765], ["O", 0.6792, 0.7303, 0.8556], ["O", 0.4429, 0.5192, 0.8811], ["Sc", 0.9335, 0.4179, 0.7405], ["O", 0.2448, 0.251, 0.7276], ["O", 0.9765, 0.5163, 0.5088], ["O", 0.0538, 0.5614, 0.7422], ["O", 0.1809, 0.2235, 0.6054], ["Sc", 0.9419, 0.354, 0.6023], ["O", 0.2735, 0.1278, 0.7996], ["O", 0.7901, 0.2649, 0.5858], ["O", 0.4015, 0.9079, 0.4882], ["O", 0.7546, 0.2334, 0.5011], ["O", 0.4148, 0.5714, 0.5676], ["Sc", 0.5727, 0.161, 0.7122], ["Sc", 0.2503, 0.9094, 0.5215], ["Sc", 0.1899, 0.6406, 0.708], ["O", 0.9706, 0.7396, 0.6908], ["Sc", 0.1672, 0.0232, 0.8477], ["O", 0.6988, 0.4441, 0.869], ["O", 0.046, 0.0816, 0.8049], ["O", 0.1406, 0.0453, 0.7237], ["Sc", 0.2928, 0.5652, 0.6226], ["Ta", 0.35, 0.4265, 0.54], ["O", 0.1342, 0.1242, 0.478], ["Sc", 0.1066, 0.2472, 0.905], ["Ta", 0.0504, 0.9016, 0.7036], ["O", 0.6952, 0.1397, 0.6683], ["O", 0.1995, 0.4004, 0.8724], ["O", 0.4562, 0.2652, 0.8585], ["O", 0.5004, 0.7667, 0.9429], ["Ta", 0.7173, 0.1102, 0.8086], ["O", 0.9072, 0.0479, 0.499], ["O", 0.1251, 0.3279, 0.7999], ["O", 0.1498, 0.1364, 0.9794], ["Sc", 0.5618, 0.6476, 0.8961], ["Sc", 0.4146, 0.1481, 0.9042], ["O", 0.6134, 0.6524, 0.7195], ["O", 0.7785, 0.7999, 0.4979], ["Sc", 0.3394, 0.7355, 0.8065], ["Sc", 0.6737, 0.1485, 0.6078], ["Sc", 0.402, 0.0012, 0.7902], ["O", 0.3914, 0.3891, 0.7883], ["O", 0.8976, 0.42, 0.8033], ["Sc", 0.1479, 0.182, 0.5457], ["O", 0.5118, 0.1002, 0.5957], ["O", 0.3424, 0.9894, 0.9561], ["Sc", 0.3846, 0.3641, 0.7208], ["Sc", 0.111, 0.6101, 0.5267], ["O", 0.6307, 0.124, 0.9816], ["O", 0.4494, 0.0422, 0.7323], ["Ta", 0.6555, 0.4668, 0.7273], ["O", 0.073, 0.7282, 0.5698], ["O", 0.4246, 0.2173, 0.6754], ["O", 0.2511, 0.1659, 0.8817], ["O", 0.2742, 0.8929, 0.8079], ["Sc", 0.3541, 0.171, 0.6118], ["O", 0.7573, 0.9597, 0.8391], ["O", 0.9877, 0.2743, 0.5437], ["O", 0.2325, 0.607, 0.8358], ["O", 0.872, 0.377, 0.449], ["O", 0.7623, 0.0394, 0.5684], ["Sc", 0.8553, 0.1743, 0.6963], ["Sc", 0.2544, 0.8426, 0.6349], ["O", 0.805, 0.9961, 0.9434], ["Ta", 0.8162, 0.3496, 0.8488], ["O", 0.9608, 0.2372, 0.6492], ["Sc", 0.9816, 0.6789, 0.6246], ["Sc", 0.5757, 0.888, 0.8482], ["O", 0.0295, 0.3199, 0.9584], ["Sc", 0.54, 0.389, 0.8257], ["O", 0.9902, 0.7762, 0.954], ["O", 0.959, 0.6563, 0.8103], ["O", 0.0904, 0.5823, 0.9884], ["O", 0.0796, 0.9102, 0.5098], ["Sc", 0.0678, 0.4965, 0.8331], ["Ta", 0.1149, 0.1851, 0.7667], ["Sc", 0.9894, 0.4841, 0.9366], ["O", 0.4436, 0.4546, 0.4911], ["O", 0.3022, 0.5063, 0.6849], ["O", 0.9447, 0.0219, 0.6837], ["O", 0.6313, 0.6127, 0.9737], ["O", 0.9424, 0.5151, 0.6206], ["Sc", 0.3059, 0.0976, 0.7023], ["O", 0.8204, 0.1745, 0.857], ["Ta", 0.9268, 0.6887, 0.7507]]}, "structure_after_r2scan": {"lattice_angstrom": [[11.361, 0.0, 0.0], [0.0, 11.361, 0.0], [0.0, 0.0, 31.638]], "sites_fractional": [["Ge", 0.0263, 0.0019, 0.4614], ["Ge", 0.2234, 0.2381, 0.4517], ["Ge", 0.9792, 0.4938, 0.4507], ["Ge", 0.2377, 0.7109, 0.4452], ["Ge", 0.4932, 0.9956, 0.4515], ["Ge", 0.7777, 0.2576, 0.4417], ["Ge", 0.5198, 0.5179, 0.4465], ["Ge", 0.7179, 0.7305, 0.4503], ["Ge", 0.1145, 0.3774, 0.4063], ["Ge", 0.3722, 0.1282, 0.4082], ["Ge", 0.1287, 0.8718, 0.4082], ["Ge", 0.3805, 0.6168, 0.4001], ["Ge", 0.6273, 0.3708, 0.4049], ["Ge", 0.8902, 0.1072, 0.4042], ["Ge", 0.6198, 0.8754, 0.4052], ["Ge", 0.8662, 0.6259, 0.4064], ["Ge", 0.9987, 0.2471, 0.3592], ["Ge", 0.2492, 0.0004, 0.3611], ["Ge", 0.9967, 0.7508, 0.3616], ["Ge", 0.2465, 0.4926, 0.3592], ["Ge", 0.4965, 0.2504, 0.3605], ["Ge", 0.7504, 0.9985, 0.3599], ["Ge", 0.4999, 0.7521, 0.3582], ["Ge", 0.7493, 0.4996, 0.3593], ["Ge", 0.125, 0.125, 0.3142], ["Ge", 0.375, 0.375, 0.3142], ["Ge", 0.125, 0.625, 0.3142], ["Ge", 0.375, 0.875, 0.3142], ["Ge", 0.625, 0.125, 0.3142], ["Ge", 0.875, 0.375, 0.3142], ["Ge", 0.625, 0.625, 0.3142], ["Ge", 0.875, 0.875, 0.3142], ["Ge", 0.0, 0.0, 0.2693], ["Ge", 0.25, 0.25, 0.2693], ["Ge", 0.0, 0.5, 0.2693], ["Ge", 0.25, 0.75, 0.2693], ["Ge", 0.5, 0.0, 0.2693], ["Ge", 0.75, 0.25, 0.2693], ["Ge", 0.5, 0.5, 0.2693], ["Ge", 0.75, 0.75, 0.2693], ["Ge", 0.125, 0.375, 0.2244], ["Ge", 0.375, 0.125, 0.2244], ["Ge", 0.125, 0.875, 0.2244], ["Ge", 0.375, 0.625, 0.2244], ["Ge", 0.625, 0.375, 0.2244], ["Ge", 0.875, 0.125, 0.2244], ["Ge", 0.625, 0.875, 0.2244], ["Ge", 0.875, 0.625, 0.2244], ["Ge", 0.0, 0.25, 0.1795], ["Ge", 0.25, 0.0, 0.1795], ["Ge", 0.0, 0.75, 0.1795], ["Ge", 0.25, 0.5, 0.1795], ["Ge", 0.5, 0.25, 0.1795], ["Ge", 0.75, 0.0, 0.1795], ["Ge", 0.5, 0.75, 0.1795], ["Ge", 0.75, 0.5, 0.1795], ["Ge", 0.125, 0.125, 0.1347], ["Ge", 0.375, 0.375, 0.1347], ["Ge", 0.125, 0.625, 0.1347], ["Ge", 0.375, 0.875, 0.1347], ["Ge", 0.625, 0.125, 0.1347], ["Ge", 0.875, 0.375, 0.1347], ["Ge", 0.625, 0.625, 0.1347], ["Ge", 0.875, 0.875, 0.1347], ["Ge", 0.0026, 0.9965, 0.0877], ["Ge", 0.2562, 0.2476, 0.0921], ["Ge", 0.9962, 0.5009, 0.0902], ["Ge", 0.2544, 0.7514, 0.0877], ["Ge", 0.5021, 0.9952, 0.0883], ["Ge", 0.7519, 0.2518, 0.087], ["Ge", 0.4991, 0.4975, 0.0861], ["Ge", 0.7457, 0.7563, 0.0905], ["Ge", 0.132, 0.3737, 0.0501], ["Ge", 0.3802, 0.1276, 0.0462], ["Ge", 0.1365, 0.8795, 0.0408], ["Ge", 0.3739, 0.6253, 0.0388], ["Ge", 0.6268, 0.3748, 0.0385], ["Ge", 0.8784, 0.1227, 0.0418], ["Ge", 0.6318, 0.8775, 0.0398], ["Ge", 0.8668, 0.6312, 0.0475], ["Ge", 0.0362, 0.2321, 0.0051], ["Ge", 0.2492, 0.0316, 0.9959], ["Ge", 0.0128, 0.7329, 0.0049], ["Ge", 0.2162, 0.5121, 0.9995], ["Ge", 0.5152, 0.2255, 0.997], ["Ge", 0.7382, 0.0236, 0.9932], ["Ge", 0.527, 0.7293, 0.9955], ["Ge", 0.7379, 0.527, 0.9974], ["Sc", 0.4434, 0.6252, 0.6962], ["O", 0.6152, 0.5035, 0.7836], ["O", 0.0523, 0.5845, 0.8904], ["O", 0.5588, 0.3064, 0.7425], ["O", 0.2525, 0.3, 0.5045], ["Sc", 0.4718, 0.9929, 0.5435], ["O", 0.372, 0.6999, 0.6457], ["O", 0.7805, 0.7623, 0.7736], ["Sc", 0.6233, 0.6887, 0.7794], ["O", 0.0282, 0.0955, 0.89], ["Sc", 0.4322, 0.7199, 0.5396], ["O", 0.9749, 0.2417, 0.7334], ["Sc", 0.3472, 0.8562, 0.9096], ["O", 0.1466, 0.6401, 0.6427], ["O", 0.747, 0.0897, 0.7474], ["O", 0.2161, 0.4576, 0.9468], ["O", 0.9502, 0.8524, 0.8713], ["O", 0.4405, 0.9833, 0.872], ["O", 0.2761, 0.7145, 0.502], ["O", 0.5622, 0.0594, 0.4956], ["Sc", 0.0012, 0.8843, 0.5686], ["Ta", 0.2642, 0.5494, 0.8935], ["Sc", 0.057, 0.0976, 0.6326], ["Sc", 0.8781, 0.0082, 0.8902], ["O", 0.3282, 0.8357, 0.5706], ["O", 0.2938, 0.0122, 0.6448], ["O", 0.1925, 0.8181, 0.696], ["O", 0.1234, 0.6118, 0.4578], ["O", 0.5622, 0.8339, 0.5527], ["O", 0.0098, 0.0664, 0.5726], ["O", 0.2483, 0.6945, 0.9232], ["O", 0.4407, 0.2502, 0.9501], ["O", 0.5244, 0.4613, 0.6879], ["O", 0.5074, 0.8196, 0.7922], ["O", 0.0784, 0.9015, 0.6305], ["Sc", 0.7335, 0.857, 0.5498], ["O", 0.8267, 0.5024, 0.9536], ["O", 0.3343, 0.6633, 0.7449], ["Sc", 0.2854, 0.2932, 0.8275], ["O", 0.9589, 0.3686, 0.8808], ["Ta", 0.8565, 0.1566, 0.5356], ["O", 0.188, 0.8932, 0.8873], ["O", 0.9976, 0.8423, 0.7544], ["O", 0.706, 0.2632, 0.8038], ["O", 0.397, 0.3195, 0.5794], ["O", 0.8126, 0.5573, 0.7329], ["Sc", 0.8371, 0.7705, 0.8359], ["O", 0.4404, 0.75, 0.865], ["O", 0.2039, 0.4849, 0.5605], ["O", 0.8595, 0.8001, 0.5885], ["O", 0.5736, 0.0541, 0.8107], ["Sc", 0.0774, 0.7641, 0.9033], ["O", 0.7757, 0.3508, 0.711], ["O", 0.2943, 0.0615, 0.5473], ["O", 0.5975, 0.638, 0.472], ["O", 0.67, 0.7186, 0.8544], ["O", 0.4258, 0.5244, 0.8933], ["Sc", 0.9277, 0.4135, 0.7408], ["O", 0.2388, 0.2407, 0.724], ["O", 0.9759, 0.5141, 0.5058], ["O", 0.045, 0.5591, 0.738], ["O", 0.1803, 0.2062, 0.6056], ["Sc", 0.9243, 0.3524, 0.5977], ["O", 0.261, 0.128, 0.7983], ["O", 0.7776, 0.2618, 0.5804], ["O", 0.3963, 0.9049, 0.4841], ["O", 0.7559, 0.2281, 0.4965], ["O", 0.4088, 0.5649, 0.5679], ["Sc", 0.5692, 0.1497, 0.7126], ["Sc", 0.248, 0.9013, 0.5184], ["Sc", 0.186, 0.6334, 0.7065], ["O", 0.9549, 0.7396, 0.6874], ["Sc", 0.1549, 0.0232, 0.8464], ["O", 0.6913, 0.4168, 0.8666], ["O", 0.0353, 0.0806, 0.8016], ["O", 0.1318, 0.0402, 0.7197], ["Sc", 0.2842, 0.5568, 0.6213], ["Ta", 0.3477, 0.42, 0.5388], ["O", 0.1327, 0.1211, 0.4758], ["Sc", 0.1, 0.2405, 0.9075], ["Ta", 0.0415, 0.896, 0.7], ["O", 0.6872, 0.1384, 0.6662], ["O", 0.1919, 0.399, 0.8702], ["O", 0.4498, 0.251, 0.851], ["O", 0.4907, 0.774, 0.9434], ["Ta", 0.7282, 0.0925, 0.8056], ["O", 0.9046, 0.0426, 0.4951], ["O", 0.1185, 0.3271, 0.7956], ["O", 0.1438, 0.1414, 0.9769], ["Sc", 0.5493, 0.6474, 0.8994], ["Sc", 0.4069, 0.1452, 0.9014], ["O", 0.6064, 0.6427, 0.72], ["O", 0.7786, 0.7957, 0.495], ["Sc", 0.3353, 0.7358, 0.8055], ["Sc", 0.6706, 0.1428, 0.6053], ["Sc", 0.3967, 0.0101, 0.7969], ["O", 0.3798, 0.3805, 0.7833], ["O", 0.8955, 0.4155, 0.8034], ["Sc", 0.1476, 0.1749, 0.5446], ["O", 0.5103, 0.094, 0.5922], ["O", 0.3345, 0.9988, 0.9512], ["Sc", 0.3776, 0.3533, 0.7181], ["Sc", 0.1099, 0.6071, 0.5241], ["O", 0.6228, 0.1216, 0.9794], ["O", 0.4439, 0.0406, 0.7367], ["Ta", 0.653, 0.4629, 0.7259], ["O", 0.0747, 0.7241, 0.5683], ["O", 0.4232, 0.2057, 0.6752], ["O", 0.2424, 0.1661, 0.8798], ["O", 0.2709, 0.8935, 0.8062], ["Sc", 0.3555, 0.1603, 0.6124], ["O", 0.7575, 0.9439, 0.8385], ["O", 0.9836, 0.2682, 0.5423], ["O", 0.2321, 0.6088, 0.8371], ["O", 0.8785, 0.3722, 0.4447], ["O", 0.7596, 0.0339, 0.5656], ["Sc", 0.8472, 0.1694, 0.6942], ["Sc", 0.2549, 0.8394, 0.633], ["O", 0.7933, 0.988, 0.9437], ["Ta", 0.8147, 0.3337, 0.8482], ["O", 0.9455, 0.2328, 0.644], ["Sc", 0.974, 0.6736, 0.6223], ["Sc", 0.5722, 0.8799, 0.8471], ["O", 0.0043, 0.3109, 0.9583], ["Sc", 0.5418, 0.3496, 0.8096], ["O", 0.9838, 0.7859, 0.9549], ["O", 0.9554, 0.6505, 0.8078], ["O", 0.0774, 0.5891, 0.9893], ["O", 0.0775, 0.9058, 0.507], ["Sc", 0.0555, 0.486, 0.8341], ["Ta", 0.109, 0.1822, 0.7635], ["Sc", 0.9883, 0.4811, 0.9374], ["O", 0.4417, 0.4572, 0.4904], ["O", 0.2994, 0.4978, 0.6833], ["O", 0.936, 0.0173, 0.6797], ["O", 0.6242, 0.6174, 0.9723], ["O", 0.926, 0.514, 0.6153], ["Sc", 0.3038, 0.0829, 0.7026], ["O", 0.8134, 0.16, 0.8581], ["Ta", 0.9203, 0.686, 0.749]]}, "definitions": "The barrier for holes is the channel's valence edge less the insulator's, and that for electrons is the insulator's conduction edge less the channel's. By our own rule, the glass's valence edge passes over one filled level for every 20 anions, which in oxides usually puts it 0.2 to 0.7 eV under the highest, and with nitrogen can put it further. Its conduction edge passes over up to as many empty levels that are spread over fewer than ten atoms.", "run_times": ["r²SCAN and HSE06 on the channel's crystal in our DFT code (8 atoms): 44 s on 16 vCPUs (Intel Xeon).", "melt, quench and vibrations of the glass with PET-MAD, 6 runs (108 atoms): 968 to 3,310 s each on 4 vCPUs (AMD EPYC, Intel Xeon).", "r²SCAN relaxation of the glass in our DFT code, 6 runs (108 atoms): 245 to 1,300 s each on 16 vCPUs (AMD EPYC, Intel Xeon).", "levels of the glass in our DFT code, once with HSE06 and twice with dielectric-dependent PBE0, 6 runs (108 atoms): 256 to 630 s each on 16 vCPUs (AMD EPYC, Intel Xeon).", "melt and quench of the insulator on the channel with PET-MAD, 10 runs (228 atoms): 744 to 1,160 s each on 16 vCPUs (Intel Xeon).", "r²SCAN relaxation of the stack in our DFT code, 10 runs (228 atoms): 250 to 627 s each on 16 vCPUs (Intel Xeon)."]}